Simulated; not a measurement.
{"formula": "CaVF5", "space_group": "C2/c", "property": "effective masses", "method": {"name": "r²SCAN+U without spin–orbit coupling or phonons, as the bare bands' conductivity masses, averaged over each edge's carriers at 300 K", "program": "The DFT code and BoltzTraP2 26.3.1"}, "notes": ["A carrier's mass is the harmonic mean over directions.", "The distance to the next band is the least at one k-point, among the states within 0.1 eV of the edge.", "The moments are held in their order, which a real crystal may have lost at 300 K. Another order, even of nearly the same energy, can halve or double a heavy mass.", "Values are capped at 50 mₑ. A heavier mass is only rough, and the interpolation's noise can make it far too light.", "These masses can depend strongly on the U, and with the same U two codes differed by a quarter in one of our tests. Real carriers in such a crystal may hop as small polarons, which are left out.", "Coordinates of k are in the reciprocal axes of the conventional cell.", "The remaining notes are on the crystal's structure and ground state.", "In our tests on five chlorides and bromides, the gap in r²SCAN with a U was up to 1.5 eV too narrow. We have tested no fluoride, whose gap may be several eV too narrow.", "r²SCAN+U can choose the wrong magnetic order, or give one to a crystal that really has none."], "caution": "Some of these results are doubtful; see the notes after them.", "values": {"electron_mass_mₑ": 33, "electron_masses_by_direction_mₑ": {"along b": 22, "along a": 23, "normal to the ab plane": "over 50"}, "electron_density_of_states_mass_mₑ": 19, "effective_density_of_conduction_states_at_300_K_per_cm3": 2.1e+21, "conduction_bottom_at": "zone-boundary point k = (0.5, 0.5, 0)", "distance_to_the_next_conduction_band_of_its_spin_eV": 1.17, "hole_mass_mₑ": "over 50", "hole_masses_by_direction_mₑ": {"at 9° from a": "over 50", "along b": "over 50", "at 9° from the normal to the ab plane": "over 50"}, "hole_density_of_states_mass_mₑ": 39, "effective_density_of_valence_states_at_300_K_per_cm3": 6.1e+21, "valence_top_at": "zone-boundary point k = (0.5, 0.5, 0)", "distance_to_the_next_valence_band_of_its_spin_eV": 0.29}, "structure": {"cell": {"a": 9.045, "b": 6.463, "c": 7.686, "beta": 115.29}, "sites": [["Ca", "4e", 0, 0.4536, 0.25], ["V", "4a", 0, 0, 0], ["F", "4e", 0, 0.0875, 0.25], ["F", "8f", 0.0119, 0.2956, 0.9686], ["F", "8f", 0.2304, 0.02, 0.6193]], "relaxed_in": "r²SCAN+U (U = 1 eV on V)", "starting_structure": "a calculated one from the Materials Project"}, "ground_state": {"method": "r²SCAN+U", "program": "dft", "energy_above_hull_meV_per_atom": 0, "magnetic_order": "antiferromagnetic"}, "notes_on_the_results": {"notes": ["Electrons, whose edge lies at the zone-boundary point k = (0.5, 0.5, 0): 21.5 mₑ along b, 23.1 along a and 4300 normal to the ab plane, with a harmonic mean of 33.3. Their density-of-states mass, with all bands and valleys, is 19.0 mₑ. At the edge's own wavevector, the next band of its spin lies 1.31 eV higher. Among the states within 0.1 eV of the edge, that vertical distance falls to about 1.17 eV.", "Holes, whose edge lies at the zone-boundary point k = (0.5, 0.5, 0): 280 mₑ at 9° from a, 710 along b and 1100 at 9° from the normal to the ab plane, with a harmonic mean of 500. Their density-of-states mass, with all bands and valleys, is 39.1 mₑ. At the edge's own wavevector, the next band of its spin lies 0.35 eV lower. Among the states within 0.1 eV of the edge, that vertical distance falls to about 0.29 eV.", "The gap of these bands, 1.88 eV, is well under HSE06's, 3.66, but HSE06 can overstate the gaps of such compounds, so either may be the nearer."], "on_the_method": {"known_error": "We have no test on magnets or on bands as narrow as its electrons' and holes', whose masses depend strongly on the functional and the U, and whose real carriers often hop as small polarons."}}, "run_times": {"this_property": ["r²SCAN+U single point with band energies, 4 runs (14 atoms, 196 k-points, spin-polarised): from 33 s (bands at 28 k-points) to 47 s (bands at 320 k-points) on 16 vCPUs (AMD EPYC), summing to 2.7 min.", "BoltzTraP2, band interpolation and Boltzmann transport (14 atoms, 6 bands, 133 irreducible k-points): 4 s on 4 vCPUs (Intel Xeon).", "Together these used 43 vCPU-minutes."]}}